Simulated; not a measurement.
{"formula": "Ta2Pt3Se8", "space_group": "Pbam", "property": "electronic permittivity and Born charges", "method": {"name": "HSE06 perturbation theory, with the ions held, on the structure from r²SCAN", "program": "dft", "known_error": "In our tests of HSE06 on 19 crystals without moments, the electronic permittivity was typically 2% from the measured one, and at worst 35% too low."}, "notes": ["The structure's stability wasn't tested in HSE06.", "The values leave out spin–orbit coupling."], "caution": "Some of these results are doubtful; see the notes after them.", "structure": {"cell": {"a": 11.07, "b": 15.297, "c": 3.587}, "sites": [["Pt", "2a", 0, 0, 0], ["Pt", "4g", 0.1441, 0.2778, 0], ["Ta", "4h", 0.2006, 0.8749, 0.5], ["Se", "4g", 0.0308, 0.8418, 0], ["Se", "4g", 0.2216, 0.9996, 0], ["Se", "4h", 0.0667, 0.3747, 0.5], ["Se", "4h", 0.2347, 0.7085, 0.5]], "relaxed_in": "r²SCAN", "starting_structure": "a calculated one from the Materials Project"}, "values": {"electronic_permittivity": null, "refractive_index": null, "principal_refractive_indices": null, "birefringence": null, "reflectance_below_the_gap": null, "electronic_polarisability_Å3_per_formula_unit": null, "electronic_permittivity_tensor": null, "born_charges_e": null}, "ground_state": {"method": "r²SCAN", "program": "dft", "energy_above_hull_meV_per_atom": 0, "magnetic_order": "none"}, "notes_on_the_results": {"notes": ["Those differ slightly, which adds to the error of any difference between the runs, and can by itself fail a check.", "The numbers that follow are only as calculated, and are too unsure to count as results. The response to a field didn't converge with the k-points of our usual mesh, and no finer one was run.", "Electronic permittivity ε∞, with the ions held: 9.30 along a, 9.35 along b and 11.37 along c, with a mean of 10.01. Well below the gap and above the vibrations, the mean gives a refractive index of 3.163, and the birefringence is 0.323.", "Born charges in e, as means over directions, with their range over an element's sites: Pt −1.28 to −0.06, Ta +3.19, Se −0.84 to −0.38.", "Where the gap without exact exchange is narrow or closed, as it is here, HSE06's electronic permittivity can be far off.", "The remaining notes are on the crystal's structure and ground state.", "At its size, the gap in r²SCAN is typically 20 to 40% too narrow, by our tests, and can be under half the real one."]}, "run_times": {"this_property": ["HSE06 single point (26 atoms, 12 k-points): 40 s on 16 vCPUs (AMD EPYC).", "HSE06 DFPT permittivity and Born charges with their ground state (26 atoms, 12 k-points): 49 min on 32 vCPUs (Intel Xeon).", "r²SCAN DFPT permittivity and Born charges with their ground state (26 atoms, 12 k-points): 3.8 min on 16 vCPUs (AMD EPYC).", "r²SCAN DFPT permittivity and Born charges with their ground state (26 atoms, 40 k-points, further k-points of its own for the field's response): 10 s on one H100 GPU.", "Together these used 27 vCPU-hours and 10 s of an H100."]}}